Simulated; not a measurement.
{"formula": "KNaPt(CN)4·3H2O", "space_group": "Cc", "property": "band gap", "method": {"name": "HSE06, without phonons or spin–orbit coupling, but for the values that name the coupling", "program": "dft", "known_error": "We have no test on such crystals, and in our tests on nine compounds of Pd, Pt or Ir without moments, none an oxide, fluoride or chloride, HSE06 missed the measured gap by 0.3 eV on average, either way."}, "notes": ["The change that spin–orbit coupling makes to the gap is from HSE06 made self-consistent with it.", "Coordinates of k are in the reciprocal axes of the conventional cell."], "caution": "The crystal's structure or ground state is in some doubt; see the notes after the results.", "structure": {"cell": {"a": 12.729, "b": 13.58, "c": 6.257, "beta": 113.92}, "sites": [["K", "4a", 0.0077, 0.2441, -0.0006], ["Na", "4a", 0.2371, 0.4073, 0.4663], ["Pt", "4a", 0.2763, 0.0032, 0.4937], ["C", "4a", 0.114, 0.0399, 0.8462], ["C", "4a", 0.2293, 0.1433, 0.4548], ["C", "4a", 0.3261, 0.1359, 0.0238], ["C", "4a", 0.4388, 0.0453, 0.6524], ["O", "4a", 0.1278, 0.3319, 0.7497], ["O", "4a", 0.2782, 0.4348, 0.1378], ["O", "4a", 0.412, 0.3548, 0.7601], ["N", "4a", 0.0188, 0.0661, 0.7641], ["N", "4a", 0.0335, 0.4291, 0.2503], ["N", "4a", 0.2047, 0.2263, 0.4321], ["N", "4a", 0.3569, 0.2171, 0.0351], ["H", "4a", 0.0677, 0.3678, 0.6269], ["H", "4a", 0.1509, 0.2806, 0.6688], ["H", "4a", 0.235, 0.3915, 0.0067], ["H", "4a", 0.3591, 0.4268, 0.1667], ["H", "4a", 0.3964, 0.3082, 0.8634], ["H", "4a", 0.4608, 0.4042, 0.8647]], "relaxed_in": "r²SCAN+rVV10", "starting_structure": "a measured one from the Crystallography Open Database"}, "values": {"band_gap_eV": 1.87, "gap_type": "direct", "valence_top_at": "zone-boundary point k = (0, 1, 0)", "conduction_bottom_at": "zone-boundary point k = (0, 1, 0)", "least_direct_gap_eV": 1.87, "band_gap_with_spin_orbit_eV": 1.74, "least_direct_gap_with_spin_orbit_eV": 1.74}, "ground_state": {"method": "r²SCAN+rVV10", "program": "dft", "energy_above_hull_meV_per_atom": 133, "band_gap_eV": 1.23, "band_gap_with_spin_orbit_eV": 1.13, "magnetic_order": "none"}, "notes_on_the_results": {"notes": ["The valence bands are as high at Γ, to within 0.01 eV.", "The remaining notes are on the crystal's structure and ground state.", "Its volume ends 6% smaller than in the measured structure from which it began."]}, "run_times": {"this_property": ["HSE06 single point with band energies (40 atoms, 36 k-points, bands at 2 k-points): 56 s on 32 vCPUs (AMD EPYC).", "HSE06 single point with band energies (40 atoms, 12 k-points, bands at 1 k-point): 46 s on 16 vCPUs (AMD EPYC).", "HSE06+SOC single point with band energies (40 atoms, 12 k-points, bands at 1 k-point): 5.9 min on 16 vCPUs (AMD EPYC).", "Together these used 2.3 vCPU-hours."]}}